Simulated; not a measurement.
{"material": "amorphous SiO₂/largely crystalline HfO₂ with an oxide layer of Ba", "family": "dipole layers between amorphous silica and largely crystalline hafnia", "design": {"dopant": "Ba", "codopant": null, "share": 50}, "added_cations_1e14_per_cm2": {"Ba": 7.26}, "method": "Learned potentials made this structure. NEP89 quenched the two films, and PET-MAD relaxed them, and then, with every mass set to 25 u, melted the middle of the stack at 5000 K, held it at 3200 K for 4.5 ps, cooled it to 1400 K in 9 ps and then to 100 K, and relaxed it. r²SCAN at 500 eV (PAW, Γ point, dipole correction) then relaxed it for up to 12 steps, towards 0.12 eV/Å. Atoms tagged 0 stayed where the potentials put them, and those tagged 2 moved as one body. The undoped stacks' and crystalline oxides' values were calculated beforehand in the DFT code, with the same PAW files. A threshold shift is the vacuum step of a blank, which is the same stack with a layer of HfO₂, less this stack's.", "check_against_measurements": "This method missed its check: for six elements, differences between mean shifts were 0.32 V off, where 0.25 was allowed and predicting no change gives 0.44. That supports a large change's direction, and not its size. The other quantities are unchecked. No measured shift was compared for Ba.", "limits": "There is no silicon channel, gate metal or fixed charge, and the layer was put at the interface by hand. The potentials have no explicit long-range electrostatics. PET-MAD's energies favour large dipoles more than r²SCAN's do, so it probably exaggerates differences between layers. The slab's free faces can set its gap. The melt's height is fixed by an assumed volume for each oxide, which the added thickness mostly repeats.", "note": "This is one small glass. Its step scatters from glass to glass by 0.6 to 1.2 V, depending on the layer, so only the mean of many is a prediction. A state's shares are as the DFT code divides it among the atoms, and another division would give other shares.", "zero_of_the_shifts": "The blank only adds HfO₂ to HfO₂, which should shift nothing, yet its vacuum step lies 0.26 ± 0.05 V from that of the stack with no layer, for an unknown cause. So the zero of these shifts is unsure by about that much, and those from the blank were mostly more negative than the measured ones.", "threshold_shift_of_all_cells_V": {"mean": -1.329, "standard_error": 0.079, "cells": 126, "mean_from_the_stack_with_no_layer": -1.066}, "r2SCAN": {"vacuum_step_hafnia_less_silica_eV": 0.703, "slab_gap_eV": 3.975, "highest_filled_state_shares": {"Si": 0.0, "O": 0.94, "Hf": 0.03, "Ba": 0.02}, "lowest_empty_state_shares": {"Si": 0.07, "O": 0.6, "Hf": 0.13, "Ba": 0.2}, "threshold_shift_V": -1.1, "largest_force_left_eV_per_angstrom": 0.091, "dopants": {"Ba": {"effective_coordination_number": 5.23, "oxygen_bond_angstrom": 2.665, "share_of_its_oxygens_on_Si": 0.52, "share_of_its_oxygens_on_Hf": 0.59}}, "Si_O_Si_bridges": 41, "oxygens_on_one_Si": 14, "O_O_bonds": 0}, "structure_from_the_learned_potentials": {"cell_angstrom": [10.5, 10.5, 31.0], "elements": "Si O O Si Si Si Si O O Si Si O Si O O O O O O Si O O Si O O O O Si O Si O Si O O O O O O Si O O O Si O Si O Si Si O Si O Si Si O O Si O O O O O O O Si O Si O O O O O O O O O O Hf O O O O O O Hf Hf O Hf Hf Hf Hf O Hf O O Hf Hf Hf O O O O O O Hf Hf O O O O O O O Hf O O Hf O O O O O Hf O Hf O O O O O O O Hf O Hf O Hf Hf O O O Hf O Hf Hf O Ba Ba Ba O O O Ba O O O Ba O Ba Ba Ba", "tags": "1110011111001010100011011001101010001010101110000111001010011011011101011112112112111111121112112111212211211121221112212111221212211211211122111111111111111111", "positions_angstrom": [[9.357, 10.023, 14.161], [4.577, 4.768, 10.702], [3.203, 8.138, 11.751], [3.596, 3.694, 6.792], [5.059, 10.08, 8.612], [8.856, 4.419, 11.781], [3.44, 6.09, 16.565], [6.507, 7.127, 12.375], [9.062, 8.73, 15.116], [1.711, 7.459, 11.777], [6.963, 6.134, 8.379], [6.933, 4.547, 8.67], [9.786, 9.272, 11.052], [4.485, 0.013, 5.401], [4.247, 2.437, 13.204], [4.47, 0.942, 7.915], [1.6, 2.17, 13.166], [0.477, 1.61, 8.058], [4.698, 9.013, 7.464], [1.615, 8.083, 7.25], [2.757, 6.08, 15.016], [10.361, 5.888, 9.475], [4.222, 6.594, 6.744], [10.407, 4.112, 11.433], [7.895, 3.443, 10.898], [10.227, 4.294, 7.401], [6.672, 10.283, 8.778], [3.982, 9.607, 11.581], [2.035, 1.5, 15.733], [5.058, 1.201, 6.398], [8.4, 4.011, 13.257], [3.952, 9.093, 6.0], [9.965, 10.416, 9.909], [4.401, 7.62, 5.464], [2.312, 8.982, 6.041], [0.42, 6.954, 7.178], [5.001, 5.784, 16.204], [8.428, 6.353, 7.676], [4.275, 3.438, 9.922], [5.656, 6.439, 7.487], [0.621, 8.34, 11.005], [4.059, 3.789, 8.339], [3.019, 1.884, 12.306], [1.81, 5.928, 11.174], [7.114, 3.216, 9.5], [4.502, 2.638, 5.948], [7.608, 0.792, 7.879], [0.862, 3.185, 7.876], [8.03, 2.126, 8.75], [7.522, 7.14, 11.155], [9.568, 9.857, 12.546], [0.808, 4.904, 10.343], [9.959, 5.845, 7.917], [2.048, 3.235, 6.775], [8.42, 8.458, 10.841], [10.395, 0.1, 8.312], [6.765, 6.94, 9.741], [1.39, 3.783, 9.302], [3.802, 5.15, 6.143], [4.334, 9.769, 10.002], [2.908, 0.251, 12.083], [8.996, 0.065, 7.45], [0.27, 5.184, 14.306], [1.168, 6.441, 14.675], [0.916, 9.347, 8.051], [0.945, 1.665, 14.577], [5.7, 2.528, 9.938], [5.265, 9.782, 12.489], [6.688, 1.162, 6.563], [1.334, 7.413, 13.36], [2.917, 7.122, 7.659], [8.595, 5.952, 11.441], [4.071, 7.213, 22.395], [1.394, 3.859, 21.095], [7.025, 8.349, 21.374], [7.006, 0.297, 25.599], [6.81, 5.152, 17.09], [9.126, 10.272, 21.168], [8.936, 6.074, 23.959], [9.169, 5.219, 21.007], [3.115, 2.382, 18.966], [10.2, 4.033, 23.217], [3.876, 4.55, 20.372], [9.126, 3.802, 19.595], [9.256, 7.449, 16.836], [7.399, 4.836, 19.048], [3.326, 0.498, 19.988], [4.987, 8.269, 21.143], [0.47, 2.371, 22.224], [5.533, 5.874, 24.468], [9.386, 7.598, 21.744], [5.826, 2.349, 22.757], [2.831, 4.809, 17.32], [3.846, 9.465, 24.427], [7.775, 1.004, 20.285], [0.042, 5.911, 22.586], [7.872, 7.652, 23.253], [0.804, 8.804, 20.599], [8.003, 10.04, 18.852], [9.397, 2.304, 20.913], [6.918, 4.875, 25.442], [0.291, 3.713, 18.559], [0.638, 7.575, 23.723], [5.766, 9.916, 24.408], [1.877, 8.226, 18.961], [5.377, 0.873, 19.403], [7.68, 2.74, 23.509], [6.664, 6.072, 22.56], [8.42, 7.23, 18.965], [1.6, 6.318, 19.414], [2.258, 2.537, 23.343], [3.697, 8.815, 19.704], [3.01, 0.609, 23.171], [6.331, 7.944, 24.579], [5.613, 3.509, 17.769], [7.373, 6.315, 20.539], [5.603, 6.844, 19.791], [6.651, 0.329, 22.791], [4.892, 4.161, 23.445], [6.664, 2.702, 20.863], [3.779, 6.605, 24.971], [3.146, 4.11, 22.301], [10.44, 8.672, 18.082], [9.328, 8.762, 19.851], [8.814, 9.331, 23.87], [10.158, 0.865, 23.314], [3.185, 7.53, 17.254], [9.17, 2.461, 25.548], [5.102, 10.258, 15.944], [2.106, 5.7, 22.936], [4.726, 1.351, 23.995], [9.214, 4.18, 15.066], [7.285, 3.802, 15.698], [8.448, 0.99, 24.429], [1.76, 0.913, 21.304], [10.457, 9.376, 22.635], [8.572, 4.116, 24.644], [8.306, 2.142, 18.683], [2.277, 10.249, 18.365], [4.108, 10.086, 21.768], [2.729, 7.732, 23.726], [1.724, 9.664, 23.475], [5.03, 2.991, 19.601], [2.092, 4.426, 19.22], [8.071, 0.471, 14.344], [0.382, 1.22, 17.88], [4.581, 5.541, 12.855], [6.633, 1.475, 12.419], [0.324, 0.137, 14.561], [4.156, 2.246, 21.518], [10.216, 2.507, 15.238], [2.757, 9.506, 15.51], [9.053, 5.416, 16.686], [3.194, 2.508, 10.791], [0.606, 7.24, 15.93], [5.703, 8.791, 17.988], [7.236, 7.178, 16.562], [7.055, 1.289, 16.682], [4.035, 2.873, 15.902], [6.472, 8.589, 14.429]]}, "structure_after_r2SCAN": {"cell_angstrom": [10.5, 10.5, 31.0], "elements": "Si O O Si Si Si Si O O Si Si O Si O O O O O O Si O O Si O O O O Si O Si O Si O O O O O O Si O O O Si O Si O Si Si O Si O Si Si O O Si O O O O O O O Si O Si O O O O O O O O O O Hf O O O O O O Hf Hf O Hf Hf Hf Hf O Hf O O Hf Hf Hf O O O O O O Hf Hf O O O O O O O Hf O O Hf O O O O O Hf O Hf O O O O O O O Hf O Hf O Hf Hf O O O Hf O Hf Hf O Ba Ba Ba O O O Ba O O O Ba O Ba Ba Ba", "tags": "1110011111001010100011011001101010001010101110000111001010011011011101011112112112111111121112112111212211211121221112212111221212211211211122111111111111111111", "positions_angstrom": [[9.711, 10.134, 14.128], [4.697, 4.841, 10.634], [3.309, 8.185, 11.695], [3.596, 3.694, 6.792], [5.059, 10.08, 8.612], [8.946, 4.467, 11.763], [3.969, 6.412, 16.407], [6.653, 7.233, 12.374], [9.429, 8.891, 15.136], [1.831, 7.491, 11.703], [6.963, 6.134, 8.379], [6.933, 4.547, 8.67], [9.943, 9.282, 11.035], [4.485, 0.013, 5.401], [4.378, 2.532, 13.189], [4.47, 0.942, 7.915], [1.725, 2.331, 13.146], [0.477, 1.61, 8.058], [4.698, 9.013, 7.464], [1.615, 8.083, 7.25], [3.186, 6.433, 14.902], [10.404, 5.905, 9.458], [4.222, 6.594, 6.744], [10.493, 4.163, 11.423], [7.949, 3.47, 10.929], [10.227, 4.294, 7.401], [6.672, 10.283, 8.778], [4.062, 9.663, 11.609], [2.348, 1.754, 15.696], [5.058, 1.201, 6.398], [8.643, 4.16, 13.29], [3.952, 9.093, 6.0], [10.029, 10.45, 9.91], [4.401, 7.62, 5.464], [2.312, 8.982, 6.041], [0.42, 6.954, 7.178], [5.511, 6.11, 15.978], [8.428, 6.353, 7.676], [4.339, 3.49, 9.923], [5.656, 6.439, 7.487], [0.747, 8.328, 10.869], [4.059, 3.789, 8.339], [3.128, 1.993, 12.316], [1.918, 5.957, 11.1], [7.147, 3.229, 9.532], [4.502, 2.638, 5.948], [7.608, 0.792, 7.879], [0.862, 3.185, 7.876], [8.03, 2.126, 8.75], [7.616, 7.205, 11.119], [9.917, 9.834, 12.54], [0.877, 4.943, 10.321], [9.959, 5.845, 7.917], [2.048, 3.235, 6.775], [8.538, 8.517, 10.866], [10.395, 0.1, 8.312], [6.83, 7.005, 9.715], [1.39, 3.783, 9.302], [3.802, 5.15, 6.143], [4.375, 9.825, 10.022], [3.03, 0.348, 12.108], [8.996, 0.065, 7.45], [0.782, 5.234, 14.374], [1.548, 6.605, 14.654], [0.916, 9.347, 8.051], [1.186, 1.844, 14.609], [5.736, 2.543, 9.962], [5.329, 9.788, 12.552], [6.688, 1.162, 6.563], [1.45, 7.485, 13.275], [2.917, 7.122, 7.659], [8.647, 5.977, 11.356], [4.868, 7.604, 22.343], [2.123, 4.243, 21.044], [7.764, 8.688, 21.292], [7.756, 0.678, 25.525], [7.274, 5.448, 17.061], [9.865, 10.646, 21.091], [9.686, 6.454, 23.885], [9.835, 5.563, 20.936], [3.752, 2.742, 18.916], [10.95, 4.414, 23.144], [4.585, 4.916, 20.296], [9.752, 4.17, 19.515], [9.74, 7.701, 16.885], [7.942, 5.145, 19.023], [3.984, 0.842, 19.892], [5.704, 8.681, 21.066], [1.195, 2.76, 22.154], [6.283, 6.254, 24.395], [10.145, 7.97, 21.693], [6.565, 2.758, 22.711], [3.391, 5.147, 17.206], [4.596, 9.845, 24.353], [8.486, 1.346, 20.247], [0.78, 6.288, 22.515], [8.622, 8.032, 23.179], [1.493, 9.209, 20.499], [8.627, 10.352, 18.832], [10.144, 2.667, 20.796], [7.668, 5.255, 25.369], [0.944, 4.097, 18.52], [1.388, 7.955, 23.649], [6.516, 10.296, 24.335], [2.514, 8.577, 18.863], [6.002, 1.224, 19.286], [8.43, 3.12, 23.435], [7.412, 6.42, 22.497], [9.145, 7.497, 18.944], [2.317, 6.682, 19.374], [3.008, 2.917, 23.27], [4.316, 9.144, 19.666], [3.76, 0.989, 23.098], [7.081, 8.325, 24.505], [6.097, 3.882, 17.723], [8.0, 6.626, 20.479], [6.285, 7.28, 19.686], [7.401, 0.71, 22.718], [5.642, 4.541, 23.372], [7.38, 3.039, 20.801], [4.529, 6.986, 24.897], [3.881, 4.485, 22.237], [11.065, 8.995, 18.014], [9.99, 9.09, 19.816], [9.564, 9.711, 23.796], [10.908, 1.246, 23.24], [3.757, 7.869, 17.096], [9.92, 2.841, 25.474], [5.596, 10.686, 15.77], [2.856, 6.08, 22.862], [5.476, 1.732, 23.921], [9.596, 4.38, 15.043], [7.699, 4.046, 15.699], [9.198, 1.37, 24.356], [2.471, 1.293, 21.226], [11.213, 9.759, 22.563], [9.322, 4.497, 24.57], [8.941, 2.486, 18.61], [2.99, 10.585, 18.227], [4.841, 10.482, 21.667], [3.479, 8.113, 23.653], [2.474, 10.044, 23.401], [5.712, 3.337, 19.586], [2.763, 4.78, 19.159], [8.416, 0.578, 14.232], [0.994, 1.536, 18.016], [4.762, 5.637, 12.806], [6.695, 1.503, 12.574], [0.647, 0.296, 14.546], [4.884, 2.625, 21.472], [10.436, 2.629, 15.314], [3.244, 9.818, 15.345], [9.461, 5.662, 16.628], [3.244, 2.61, 10.799], [1.025, 7.41, 15.914], [6.196, 9.233, 17.893], [7.704, 7.486, 16.664], [7.699, 1.578, 16.628], [4.469, 2.983, 16.022], [6.827, 8.664, 14.452]]}, "run_times": ["melt and quench of 2 cells with the learned potential PET-MAD, 64 runs (160 atoms): 2,282 to 7,462 s each on 4 vCPUs (AMD EPYC, Intel Xeon).", "r²SCAN relaxation, 126 runs (160 atoms): 100 to 864 s each on 16 vCPUs (AMD EPYC, Intel Xeon).", "HSE06 single point, 4 runs (160 atoms): 441 to 710 s each on 16 vCPUs (AMD EPYC, Intel Xeon)."]}